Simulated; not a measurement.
{"formula": "NiSe2O5", "space_group": "Pbcn", "property": "refractive index and optical absorption", "method": {"name": "r²SCAN+U by independent particles, moved to HSE06's gap, without excitons, local fields, phonons or spin–orbit coupling", "program": "dft", "known_error": "We have no test on magnets, and in our tests on 54 other crystals with direct gaps over 1.2 eV, it missed the refractive index measured below the gap by 3% on average."}, "notes": ["In a magnet one shift for all transitions is crude, and those within an ion's own shell, which colour many such crystals, are missing.", "The onsets share the error of HSE06's gap. In our tests on 44 magnetic insulators of 3d metals, HSE06 missed the measured gap, mostly an edge of absorption, by 0.7 eV on average, and was usually too wide.", "The remaining notes are on the crystal's structure and ground state.", "In our tests on oxides of divalent Mn or Ni, the gap in r²SCAN with a U was mostly too narrow, by up to 1.8 eV.", "r²SCAN+U can choose the wrong magnetic order, or give one to a crystal that really has none."], "structure": {"cell": {"a": 6.803, "b": 10.342, "c": 5.979}, "sites": [["Ni", "4c", 0, 0.0632, 0.25], ["Se", "8d", 0.1327, 0.3454, 0.0263], ["O", "4c", 0, 0.4302, 0.25], ["O", "8d", 0.1555, 0.069, 0.5478], ["O", "8d", 0.1929, 0.2063, 0.1514]], "relaxed_in": "r²SCAN+U (U = 2.4 eV on Ni)", "starting_structure": "a calculated one from the Open Quantum Materials Database"}, "values": {"refractive_index_at_long_wavelengths": 2.01, "electronic_permittivity": 4.03, "refractive_index_at_589_nm": 2.06, "refractive_index_at_589_nm_by_polarisation": {"along a": 2.06, "along b": 2.11, "along c": 2.01}, "birefringence_at_long_wavelengths": 0.092, "birefringence_at_589_nm": 0.097, "abbe_number": 27, "onset_of_direct_absorption_at_1_per_μm_eV": 4.41, "onset_above_band_gap_eV": 0.36, "onset_of_direct_absorption_at_10_per_μm_eV": 4.83, "direct_absorption_at_589_nm_per_μm": 0, "efficiency_of_an_ideal_solar_cell_0.5_μm_thick_by_direct_absorption_percent": 0.0}, "ground_state": {"method": "r²SCAN+U", "program": "dft", "energy_above_hull_meV_per_atom": 0, "magnetic_order": "antiferromagnetic"}, "notes_on_the_results": {"notes": ["Every transition is moved up by 0.89 eV, which makes the least direct gap 4.05 eV, as in HSE06. That is also its band gap.", "The transition across r²SCAN+U's least direct gap, at Γ, is weak: its Kane energy 2|p|²/m is 0.03 eV, as a mean over polarisations (0.10 along a, 0.00 along b and 0.00 along c). The first transition at that point whose mean Kane energy is 1 eV or more lies 1.44 eV higher.", "Direct absorption that is under 1 per μm, but can still matter in a thick piece, begins at the least direct gap of 4.05 eV.", "Some polarisation reaches 1 per μm at 4.33 eV, and at 4.67 eV all of them do, a spread of 0.34 eV. By axis, it is first reached at 4.33 eV along a, 4.67 eV along b and 4.50 eV along c.", "Up to 11 eV, the mean ε₂, smoothed by 0.1 eV, has peaks of 4.6 at 5.8 eV and 4.2 at 8.4 eV."]}, "run_times": {"this_property": ["HSE06 single point with band energies (32 atoms, 18 k-points, bands at 6 k-points, spin-polarised): 3.0 min on 16 vCPUs (Intel Xeon).", "r²SCAN+U single point with independent-particle optics (32 atoms, 90 k-points, 45-point k-mesh for the optics, 272 bands, k·p interpolation between the k-points, spin-polarised): 2.5 min on 16 vCPUs (Intel Xeon).", "r²SCAN+U single point with independent-particle optics (32 atoms, 90 k-points, 1 k-point for the optics, 69 empty bands, spin-polarised): 2.7 min on 16 vCPUs (Intel Xeon).", "Together these used 2.2 vCPU-hours."]}}